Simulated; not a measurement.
{"series": "on α-cristobalite SiO₂(101) with 4.9 single silanols per nm²: first WCl₅ binds at O–H and loses Cl as HCl; and in this step a molecule swaps Et for the grafted group's Cl", "what_changes": "the molecule", "about": "These values are gathered from the members' own records, and the series may have further members that aren't given here. A pair of members is compared in the methods that have both. The methods disagree on it if two put it in opposite orders, each by more than any stated margin, and it's otherwise too close to tell if one is within that margin. Signs are counted likewise. A percentage is null where the mean size is within the margin. Agreement between methods doesn't show that they're right.", "quantities": [{"quantity": "the barrier from the lowest earlier minimum on the surface to the saddle, in eV", "methods_and_checks": ["Plane-wave PAW DFT on slabs in the DFT code, with no zero-point terms. A learned potential proposed the structures, r²SCAN+rVV10 converged them, and any other method is a single point on those. This sort of step hasn't been checked against measurements. Where 17 of our saddles' energies from the gas were set against experiments, mostly for small molecules on silicon and metals, r²SCAN+rVV10 was off by 0.38 eV on average (70% of their mean size), and too low in 16. On the same structures the error was 0.30 eV (55%) in rev-vdW-DF2, 0.28 eV (51%) in RPBE. RPBE has no dispersion term, so can put a state that dispersion binds, as it does a large adsorbed molecule, far too high. The methods' agreement is therefore also counted without it. A value “on a cluster” is a hybrid's on the slab, corrected to the named method on a cluster that is cut from it, and so isn't independent of that hybrid's."], "members": [{"member": "AlEt₃ monomer", "note": "Its own record lists a doubt.", "r²SCAN+rVV10": 0.17, "HSE06-D3(BJ)": 0.14, "rev-vdW-DF2": 0.16, "RPBE": 0.17}, {"member": "BEt₃", "r²SCAN+rVV10": 1.02, "HSE06-D3(BJ)": 1.04, "rev-vdW-DF2": 0.97, "RPBE": 0.97, "ωB97M-V on a cluster": 1.12}, {"member": "ZnEt₂", "r²SCAN+rVV10": 0.23, "HSE06-D3(BJ)": 0.14, "rev-vdW-DF2": 0.24, "RPBE": 0.13, "ωB97M-V on a cluster": 0.3}], "agreement": {"margin": 0.03, "all methods but RPBE and ωB97M-V on a cluster": {"on_each_member's_sign": {"agree": 3, "disagree": 0}, "on_each_pair's_order": {"agree": 2, "disagree": 0, "too_close_to_tell": 1}}, "all methods": {"on_each_member's_sign": {"agree": 3, "disagree": 0}, "on_each_pair's_order": {"agree": 2, "disagree": 1}}, "HSE06-D3(BJ) against r²SCAN+rVV10": {"on_each_member's_sign": {"agree": 3, "disagree": 0}, "on_each_pair's_order": {"agree": 2, "disagree": 0, "too_close_to_tell": 1}, "mean_difference": -0.0333, "mean_absolute_difference_as_percent_of_the_mean_size": 9.9, "mean_absolute_difference_in_changes_between_members_as_percent_of_their_mean_size": 12.9}, "rev-vdW-DF2 against r²SCAN+rVV10": {"on_each_member's_sign": {"agree": 3, "disagree": 0}, "on_each_pair's_order": {"agree": 3, "disagree": 0}, "mean_difference": -0.0167, "mean_absolute_difference_as_percent_of_the_mean_size": 4.9, "mean_absolute_difference_in_changes_between_members_as_percent_of_their_mean_size": 7.1}, "RPBE against r²SCAN+rVV10": {"on_each_member's_sign": {"agree": 3, "disagree": 0}, "on_each_pair's_order": {"agree": 2, "disagree": 1}, "mean_difference": -0.05, "mean_absolute_difference_as_percent_of_the_mean_size": 10.6, "mean_absolute_difference_in_changes_between_members_as_percent_of_their_mean_size": 11.8}, "ωB97M-V on a cluster against r²SCAN+rVV10": {"on_each_member's_sign": {"agree": 2, "disagree": 0}, "on_each_pair's_order": {"agree": 1, "disagree": 0}, "mean_difference": 0.085, "mean_absolute_difference_as_percent_of_the_mean_size": 13.6, "mean_absolute_difference_in_changes_between_members_as_percent_of_their_mean_size": 3.8}}}, {"quantity": "the largest rise on the whole way from the reactants to the products, any desorption included, in eV", "methods_and_checks": ["Plane-wave PAW DFT on slabs in the DFT code, with no zero-point terms. A learned potential proposed the structures, r²SCAN+rVV10 converged them, and any other method is a single point on those. This sort of step hasn't been checked against measurements. Where 17 of our saddles' energies from the gas were set against experiments, mostly for small molecules on silicon and metals, r²SCAN+rVV10 was off by 0.38 eV on average (70% of their mean size), and too low in 16. On the same structures the error was 0.30 eV (55%) in rev-vdW-DF2, 0.28 eV (51%) in RPBE. RPBE has no dispersion term, so can put a state that dispersion binds, as it does a large adsorbed molecule, far too high. The methods' agreement is therefore also counted without it. A value “on a cluster” is a hybrid's on the slab, corrected to the named method on a cluster that is cut from it, and so isn't independent of that hybrid's."], "members": [{"member": "AlEt₃ monomer", "note": "Its own record lists a doubt.", "r²SCAN+rVV10": 1.3, "HSE06-D3(BJ)": 1.26, "rev-vdW-DF2": 1.04, "RPBE": 0.17, "ωB97M-V on a cluster": 1.33}, {"member": "BEt₃", "r²SCAN+rVV10": 1.02, "HSE06-D3(BJ)": 1.04, "rev-vdW-DF2": 0.97, "RPBE": 1.33, "ωB97M-V on a cluster": 1.12}, {"member": "ZnEt₂", "r²SCAN+rVV10": 0.9, "HSE06-D3(BJ)": 0.82, "rev-vdW-DF2": 0.69, "RPBE": 0.59, "ωB97M-V on a cluster": 0.84}], "agreement": {"margin": 0.03, "all methods but RPBE and ωB97M-V on a cluster": {"on_each_member's_sign": {"agree": 3, "disagree": 0}, "on_each_pair's_order": {"agree": 3, "disagree": 0}}, "all methods": {"on_each_member's_sign": {"agree": 3, "disagree": 0}, "on_each_pair's_order": {"agree": 1, "disagree": 2}}, "HSE06-D3(BJ) against r²SCAN+rVV10": {"on_each_member's_sign": {"agree": 3, "disagree": 0}, "on_each_pair's_order": {"agree": 3, "disagree": 0}, "mean_difference": -0.0333, "mean_absolute_difference_as_percent_of_the_mean_size": 4.3, "mean_absolute_difference_in_changes_between_members_as_percent_of_their_mean_size": 25.0}, "rev-vdW-DF2 against r²SCAN+rVV10": {"on_each_member's_sign": {"agree": 3, "disagree": 0}, "on_each_pair's_order": {"agree": 3, "disagree": 0}, "mean_difference": -0.173, "mean_absolute_difference_as_percent_of_the_mean_size": 16.1, "mean_absolute_difference_in_changes_between_members_as_percent_of_their_mean_size": 52.5}, "RPBE against r²SCAN+rVV10": {"on_each_member's_sign": {"agree": 3, "disagree": 0}, "on_each_pair's_order": {"agree": 1, "disagree": 2}, "mean_difference": -0.377, "mean_absolute_difference_as_percent_of_the_mean_size": 54.3, "mean_absolute_difference_in_changes_between_members_as_percent_of_their_mean_size": 360.0}, "ωB97M-V on a cluster against r²SCAN+rVV10": {"on_each_member's_sign": {"agree": 3, "disagree": 0}, "on_each_pair's_order": {"agree": 3, "disagree": 0}, "mean_difference": 0.0233, "mean_absolute_difference_as_percent_of_the_mean_size": 5.9, "mean_absolute_difference_in_changes_between_members_as_percent_of_their_mean_size": 40.0}}}, {"quantity": "the saddle's energy from the gas, in eV", "methods_and_checks": ["Plane-wave PAW DFT on slabs in the DFT code, with no zero-point terms. A learned potential proposed the structures, r²SCAN+rVV10 converged them, and any other method is a single point on those. This sort of step hasn't been checked against measurements. Where 17 of our saddles' energies from the gas were set against experiments, mostly for small molecules on silicon and metals, r²SCAN+rVV10 was off by 0.38 eV on average (70% of their mean size), and too low in 16. On the same structures the error was 0.30 eV (55%) in rev-vdW-DF2, 0.28 eV (51%) in RPBE. RPBE has no dispersion term, so can put a state that dispersion binds, as it does a large adsorbed molecule, far too high. The methods' agreement is therefore also counted without it. A value “on a cluster” is a hybrid's on the slab, corrected to the named method on a cluster that is cut from it, and so isn't independent of that hybrid's."], "members": [{"member": "AlEt₃ monomer", "note": "Its own record lists a doubt.", "r²SCAN+rVV10": -1.15, "HSE06-D3(BJ)": -1.22, "rev-vdW-DF2": -0.98, "RPBE": 0.08}, {"member": "BEt₃", "r²SCAN+rVV10": 0.41, "HSE06-D3(BJ)": 0.38, "rev-vdW-DF2": 0.43, "RPBE": 1.33, "ωB97M-V on a cluster": 0.46}, {"member": "ZnEt₂", "r²SCAN+rVV10": -0.57, "HSE06-D3(BJ)": -0.68, "rev-vdW-DF2": -0.4, "RPBE": 0.59, "ωB97M-V on a cluster": -0.51}], "agreement": {"margin": 0.03, "all methods but RPBE and ωB97M-V on a cluster": {"on_each_member's_sign": {"agree": 3, "disagree": 0}, "on_each_pair's_order": {"agree": 3, "disagree": 0}}, "all methods": {"on_each_member's_sign": {"agree": 1, "disagree": 2}, "on_each_pair's_order": {"agree": 3, "disagree": 0}}, "HSE06-D3(BJ) against r²SCAN+rVV10": {"on_each_member's_sign": {"agree": 3, "disagree": 0}, "on_each_pair's_order": {"agree": 3, "disagree": 0}, "mean_difference": -0.07, "mean_absolute_difference_as_percent_of_the_mean_size": 9.9, "mean_absolute_difference_in_changes_between_members_as_percent_of_their_mean_size": 5.1}, "rev-vdW-DF2 against r²SCAN+rVV10": {"on_each_member's_sign": {"agree": 3, "disagree": 0}, "on_each_pair's_order": {"agree": 3, "disagree": 0}, "mean_difference": 0.12, "mean_absolute_difference_as_percent_of_the_mean_size": 16.9, "mean_absolute_difference_in_changes_between_members_as_percent_of_their_mean_size": 9.6}, "RPBE against r²SCAN+rVV10": {"on_each_member's_sign": {"agree": 1, "disagree": 2}, "on_each_pair's_order": {"agree": 3, "disagree": 0}, "mean_difference": 1.1, "mean_absolute_difference_as_percent_of_the_mean_size": 155.4, "mean_absolute_difference_in_changes_between_members_as_percent_of_their_mean_size": 19.9}, "ωB97M-V on a cluster against r²SCAN+rVV10": {"on_each_member's_sign": {"agree": 2, "disagree": 0}, "on_each_pair's_order": {"agree": 1, "disagree": 0}, "mean_difference": 0.055, "mean_absolute_difference_as_percent_of_the_mean_size": 11.2, "mean_absolute_difference_in_changes_between_members_as_percent_of_their_mean_size": 1.0}}}, {"quantity": "the adsorption energy, in eV"}, {"quantity": "the reaction energy, in eV", "methods_and_checks": ["Plane-wave PAW DFT on slabs in the DFT code, with no zero-point terms. A learned potential proposed the structures, r²SCAN+rVV10 converged them, and any other method is a single point on those. This sort of step hasn't been checked against measurements. Where 17 of our saddles' energies from the gas were set against experiments, mostly for small molecules on silicon and metals, r²SCAN+rVV10 was off by 0.38 eV on average (70% of their mean size), and too low in 16. On the same structures the error was 0.30 eV (55%) in rev-vdW-DF2, 0.28 eV (51%) in RPBE. RPBE has no dispersion term, so can put a state that dispersion binds, as it does a large adsorbed molecule, far too high. The methods' agreement is therefore also counted without it. A value “on a cluster” is a hybrid's on the slab, corrected to the named method on a cluster that is cut from it, and so isn't independent of that hybrid's."], "members": [{"member": "AlEt₃ monomer", "note": "Its own record lists a doubt. In RPBE another of its products lies lower.", "r²SCAN+rVV10": -0.91, "HSE06-D3(BJ)": -0.94, "rev-vdW-DF2": -0.82, "RPBE": -0.82}, {"member": "BEt₃", "note": "In RPBE another of its products lies lower.", "r²SCAN+rVV10": -0.02, "HSE06-D3(BJ)": -0.09, "rev-vdW-DF2": 0.03, "RPBE": -0.05}, {"member": "ZnEt₂", "note": "In HSE06-D3(BJ) and RPBE another of its products lies lower.", "r²SCAN+rVV10": -0.72, "HSE06-D3(BJ)": -0.79, "rev-vdW-DF2": -0.63, "RPBE": -0.62}], "agreement": {"margin": 0.03, "all methods but RPBE": {"on_each_member's_sign": {"agree": 2, "disagree": 0, "too_close_to_tell": 1}, "on_each_pair's_order": {"agree": 3, "disagree": 0}}, "all methods": {"on_each_member's_sign": {"agree": 2, "disagree": 0, "too_close_to_tell": 1}, "on_each_pair's_order": {"agree": 3, "disagree": 0}}, "HSE06-D3(BJ) against r²SCAN+rVV10": {"on_each_member's_sign": {"agree": 2, "disagree": 0, "too_close_to_tell": 1}, "on_each_pair's_order": {"agree": 3, "disagree": 0}, "mean_difference": -0.0567, "mean_absolute_difference_as_percent_of_the_mean_size": 10.3, "mean_absolute_difference_in_changes_between_members_as_percent_of_their_mean_size": 4.5}, "rev-vdW-DF2 against r²SCAN+rVV10": {"on_each_member's_sign": {"agree": 2, "disagree": 0, "too_close_to_tell": 1}, "on_each_pair's_order": {"agree": 3, "disagree": 0}, "mean_difference": 0.0767, "mean_absolute_difference_as_percent_of_the_mean_size": 13.9, "mean_absolute_difference_in_changes_between_members_as_percent_of_their_mean_size": 4.5}, "RPBE against r²SCAN+rVV10": {"on_each_member's_sign": {"agree": 2, "disagree": 0, "too_close_to_tell": 1}, "on_each_pair's_order": {"agree": 3, "disagree": 0}, "mean_difference": 0.0533, "mean_absolute_difference_as_percent_of_the_mean_size": 13.3, "mean_absolute_difference_in_changes_between_members_as_percent_of_their_mean_size": 14.6}}}]}